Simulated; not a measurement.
{"formula": "LaInPO", "space_group": "R-3m", "property": "refractive index and optical absorption", "method": {"name": "r²SCAN by independent particles, moved to HSE06's gap, without excitons, local fields, phonons or spin–orbit coupling", "program": "dft", "known_error": "In our tests on 54 crystals with direct gaps over 1.2 eV, it missed the refractive index measured below the gap by 3% on average, while Abbe numbers were about a quarter too high, and absorption near the edge was often only half the measured."}, "notes": ["r²SCAN misplaces the f levels of La, so the transitions from or to them are unreliable.", "The onsets share the error of HSE06's gap. In our tests on 150 semiconductors to which it gave 1 to 4 eV, HSE06 missed the measured gap by 0.3 eV on average, and was up to about 1 eV too narrow in ionic ones.", "Coordinates of k are in the reciprocal axes of the conventional cell.", "The remaining notes are on the crystal's structure and ground state.", "The gap in r²SCAN is typically 20 to 30% too narrow, by our tests."], "values": {"refractive_index_at_long_wavelengths": 2.86, "electronic_permittivity": 8.17, "refractive_index_at_589_nm": 3.23, "refractive_index_at_589_nm_by_polarisation": {"across c": 3.11, "along c": 3.46}, "birefringence_at_long_wavelengths": 0.142, "birefringence_at_589_nm": 0.355, "abbe_number": null, "onset_of_direct_absorption_at_1_per_μm_eV": 2.46, "onset_above_band_gap_eV": 0.05, "onset_of_direct_absorption_at_10_per_μm_eV": 2.97, "direct_absorption_at_589_nm_per_μm": 0, "efficiency_of_an_ideal_solar_cell_0.5_μm_thick_by_direct_absorption_percent": 13.1}, "structure": {"cell": {"a": 4.064, "c": 36.991}, "sites": [["La", "6c", 0, 0, 0.2077], ["In", "6c", 0, 0, 0.0377], ["P", "6c", 0, 0, 0.4022], ["O", "6c", 0, 0, 0.1428]], "relaxed_in": "r²SCAN", "starting_structure": "a guess, made by putting other elements into another crystal's structure, and relaxing or resizing it with learned potentials"}, "ground_state": {"method": "r²SCAN", "program": "dft", "energy_above_hull_meV_per_atom": 0, "magnetic_order": "none"}, "notes_on_the_results": {"notes": ["Every transition is moved up by 0.41 eV, which makes the least direct gap 2.41 eV, as in HSE06. That is also its band gap.", "The transition across r²SCAN's least direct gap, at the zone-boundary point k = (0, 0, 1.5), is allowed: its Kane energy 2|p|²/m is 2.49 eV, as a mean over polarisations (0.00 across c and 7.5 along c).", "Some polarisation reaches 1 per μm at 2.42 eV, and at 2.65 eV all of them do, a spread of 0.23 eV. By axis, it is first reached at 2.65 eV across c and 2.42 eV along c.", "Up to 9 eV, the mean ε₂, smoothed, has peaks of 11 at 3.4 eV and 15 at 4.3 eV.", "The mean index rises by 0.4968 from 656 to 486 nm, for an Abbe number of 4.5, which doesn't count, since the crystal absorbs at or near those wavelengths.", "Sunlight (AM1.5G) offers 7.4 mA/cm² above the band gap of 2.41 eV, of which a film 500 nm thick on a mirror, with no reflection at its front, absorbs 6.8. With only the radiative loss of a perfect absorber with that gap, a film's efficiency would be 13.1%."]}, "run_times": {"this_property": ["HSE06 single point with band energies (8 atoms, 64 k-points, bands at 5 k-points): 15 s on 16 vCPUs (AMD EPYC).", "r²SCAN single point with independent-particle optics, 2 runs (8 atoms, 98 k-points): 10 s (1 k-point for the optics, 38 empty bands) and 4.7 min (58 empty bands) on 4 vCPUs (AMD EPYC).", "Together these used 23 vCPU-minutes."]}}